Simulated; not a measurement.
{"material": "W₅Si₃ on AlSb(001)", "family": "metallic compounds on III–V and II–VI semiconductors", "design": {"semiconductor": "AlSb", "face": "(001)", "contact": "W5Si3"}, "name": "W₅Si₃ on AlSb(001)", "semiconductor": "AlSb", "semiconductor_face": "(001)", "contact": "W5Si3", "contact_structure": "W₅Si₃ type", "contact_space_group": "I4/mcm", "spin": "none, so any magnetic order is left out", "terminating_element": null, "segregated_element": null, "method": "Periodic cells of alternating semiconductor and contact, each with two interfaces and its own orientation of the contact, which takes the strain. The learned potential PET-MAD chose each cell's endings and arrangement. Our DFT code then relaxed all but the semiconductor's middle in r²SCAN (PAW, 480 eV). A barrier joins r²SCAN's Fermi level to the bulk's HSE06 band edges through the electrostatic potential in that middle, with spin–orbit coupling in the valence edge. It and the interface energy are means of the cell's two interfaces. The interface energy is against the bulk semiconductor and the strained contact, whose strain energy is the learned potential's, at the chemical potentials given, and against the pure element for any added atoms. A relaxation has settled once its forces are under 0.12 eV/Å and the next step promises under 0.03 eV, or once they are under 0.35 eV/Å and two steps have gained under 0.03 eV.", "check_against_measurements": {"summary": "This method failed its comparison with measurements on such contacts. Against 47 published barriers of cleanly laid contacts on III–V crystals, nearly all pure metals and two on an antimony-covered face, it was 0.30 eV off (root mean square), and 0.19 eV too low on average. The difference between two contacts on one crystal was 0.22 eV off, which is worse than the 0.17 eV of predicting none, though the difference between two semiconductors under one metal did beat that. These compounds, the ordered alloys and interface energies are unchecked. So these values are this method's, and aren't known to be a real contact's.", "properties": {}}, "notes": ["with one cell, the barrier is that of the arrangement found, and another search could give a different one", "every interface is clean and at 0 K; the search lets the outer 3 to 4 Å of each crystal mix, which for a reactive metal can take up most or all of the contact, as that may be only 11 Å thick", "the search is short and can miss the lowest arrangement, and the barriers have no image lowering or band bending", "the k-mesh is shifted to leave out the zone's centre, so states at a band's very edge aren't sampled; a negative barrier means that the Fermi level lies in the band, and its size is rough", "VASP supplied the band edges' small steps from the k-mesh to the true extrema, and the spin–orbit shift"], "electron_barrier_eV": 1.02, "hole_barrier_eV": 0.56, "hse06_band_gap_eV": 1.57, "interface_energy_J_per_m2": 1.69, "values_are": "means over the cells", "cells_without_a_result": 0, "barrier_standard_error_eV": 0.14, "barrier_standard_error_is": "from the 0.14 eV by which such a contact's cells usually scatter", "chemical_potentials_against_the_elements_eV": {"Al": -0.27, "Sb": -0.27, "W": -0.13, "Si": -0.21}, "cells": [{"contact_face": "(100)", "contact_strains_percent": [1.6, -1.1], "area_angstrom2": 95.5, "formula": "Al47Sb40Si40W60", "electron_barrier_eV": 1.02, "hole_barrier_eV": 0.56, "interface_energy_J_per_m2": 1.69, "rough_electron_barriers_at_the_semiconductors_upper_and_lower_faces_from_the_field_in_its_middle_eV": [0.96, 1.07], "k_mesh": [4, 4, 1], "largest_force_eV_per_angstrom": 0.063, "relaxation_settled": true, "thickest_mixed_layer_angstrom": 0.0, "contact_atoms": 100, "contact_atoms_over_3.6_angstrom_from_the_semiconductors": 70, "structure_from_the_learned_potential": {"lattice_angstrom": [[4.37, 8.74, 0.0], [-8.74, 4.37, 0.0], [0.013, -0.247, 42.075]], "species": ["Si", "Si", "W", "W", "Si", "Si", "W", "W", "W", "W", "W", "W", "Si", "Si", "Si", "Si", "W", "W", "W", "W", "W", "W", "W", "W", "Si", "Si", "Si", "Si", "Al", "Al", "Al", "Al", "Al", "Al", "Sb", "Sb", "Sb", "Sb", "Sb", "Al", "Al", "Al", "Al", "Al", "Sb", "Sb", "Sb", "Sb", "Sb", "Al", "Al", "Al", "Al", "Al", "Sb", "Sb", "Sb", "Sb", "Sb", "Al", "Al", "Al", "Al", "Al", "Sb", "Sb", "Sb", "Sb", "Sb", "Al", "Al", "Al", "Al", "Al", "Sb", "Sb", "Sb", "Sb", "Sb", "Al", "Al", "Al", "Al", "Al", "Sb", "Sb", "Sb", "Sb", "Sb", "Al", "Al", "Al", "Al", "Al", "Sb", "Sb", "Sb", "Sb", "Sb", "Al", "Al", "Al", "Al", "Al", "Sb", "Sb", "Sb", "Sb", "Sb", "Al", "Al", "Al", "Al", "Al", "Al", "Si", "Si", "Si", "Si", "W", "W", "W", "W", "Si", "Si", "Si", "Si", "W", "W", "W", "W", "W", "W", "W", "W", "Si", "Si", "Si", "Si", "W", "W", "W", "W", "W", "W", "W", "W", "Si", "Si", "Si", "Si", "W", "W", "W", "W", "Si", "Si", "Si", "Si", "W", "W", "W", "W", "W", "W", "W", "W", "Si", "Si", "Si", "Si", "W", "W", "W", "W", "W", "W", "W", "W", "Si", "Si", "Si", "Si", "W", "W", "W", "W"], "cartesian_positions_angstrom": [[-6.599, 7.896, -16.26], [-0.027, 4.613, -16.235], [-0.02, 10.08, -16.249], [-4.389, 12.275, -16.23], [-2.203, 5.702, -16.215], [-4.393, 6.795, -16.215], [2.159, 8.983, -16.218], [-2.203, 11.193, -16.215], [-4.522, 9.268, -15.561], [-0.156, 7.144, -15.496], [0.099, 2.055, -15.492], [-4.279, 4.326, -15.462], [-1.872, 9.131, -14.635], [-2.503, 2.274, -14.603], [2.462, 6.976, -14.594], [-6.931, 4.445, -14.464], [-5.9, 6.748, -14.12], [1.358, 4.777, -14.118], [-1.341, 4.474, -14.106], [-2.917, 6.871, -14.067], [-3.745, 11.033, -13.679], [-0.672, 11.22, -13.65], [0.758, 8.91, -13.602], [3.538, 9.041, -13.58], [-4.597, 8.667, -13.104], [0.259, 2.62, -13.043], [-0.254, 6.602, -13.019], [-4.413, 4.96, -12.989], [-2.058, 9.352, -12.189], [2.663, 6.395, -12.076], [-2.624, 2.405, -12.08], [-6.722, 3.467, -11.87], [-2.385, 6.284, -11.561], [-6.388, 6.71, -11.534], [2.184, 8.716, -10.55], [2.236, 4.545, -10.062], [-2.204, 4.148, -10.041], [-2.197, 8.371, -9.812], [-6.583, 4.762, -9.694], [0.136, 8.673, -8.624], [4.164, 8.817, -8.57], [0.028, 4.367, -8.546], [-4.424, 8.772, -8.426], [-4.301, 4.339, -8.401], [-4.357, 2.093, -6.983], [-4.363, 6.562, -6.911], [-4.384, 11.005, -6.978], [-0.032, 2.21, -6.959], [0.03, 6.546, -6.982], [2.185, 6.555, -5.408], [-2.185, 2.185, -5.408], [-2.185, 6.555, -5.408], [-2.185, 10.925, -5.408], [-6.555, 6.555, -5.408], [2.185, 8.74, -3.863], [-2.185, 4.37, -3.863], [-2.185, 8.74, -3.863], [-6.555, 4.37, -3.863], [2.185, 4.37, -3.863], [-4.37, 8.74, -2.318], [0.0, 0.0, -2.318], [0.0, 4.37, -2.318], [0.0, 8.74, -2.318], [-4.37, 4.37, -2.318], [-4.37, 10.925, -0.772], [0.0, 2.185, -0.772], [0.0, 6.555, -0.772], [-4.37, 2.185, -0.772], [-4.37, 6.555, -0.772], [-2.185, 6.555, 0.772], [-2.185, 10.925, 0.772], [-6.555, 6.555, 0.772], [2.185, 6.555, 0.772], [-2.185, 2.185, 0.772], [-2.185, 8.74, 2.318], [-6.555, 4.37, 2.318], [2.185, 4.37, 2.318], [2.185, 8.74, 2.318], [-2.185, 4.37, 2.318], [0.0, 4.37, 3.863], [0.0, 8.74, 3.863], [-4.37, 4.37, 3.863], [-4.37, 8.74, 3.863], [-4.37, 13.11, 3.863], [0.0, 6.555, 5.408], [-4.37, 2.185, 5.408], [-4.37, 6.555, 5.408], [-4.37, 10.925, 5.408], [0.0, 2.185, 5.408], [-6.538, 6.575, 6.976], [2.191, 6.549, 6.926], [-2.193, 2.191, 6.926], [-2.204, 6.534, 6.977], [-2.186, 10.925, 6.949], [2.186, 8.74, 8.441], [-6.542, 4.361, 8.51], [-2.195, 8.749, 8.512], [-2.232, 4.32, 8.529], [-6.507, 8.788, 8.529], [0.0, 4.368, 9.982], [-0.024, 0.086, 9.986], [0.026, 8.652, 9.988], [-4.409, 4.295, 10.131], [-4.332, 8.808, 10.129], [0.105, 2.235, 11.547], [-0.103, 6.5, 11.546], [-4.372, 6.553, 11.585], [-4.435, 11.123, 11.646], [0.061, 10.724, 11.651], [-2.058, 2.408, 13.107], [2.055, 6.34, 13.109], [-6.506, 6.147, 13.136], [-2.236, 6.972, 13.13], [-1.332, 9.756, 13.81], [-3.055, 12.095, 13.811], [-4.587, 3.277, 14.737], [-4.162, 9.828, 14.74], [0.37, 7.752, 14.777], [-0.38, 0.985, 14.778], [-2.285, 7.954, 15.49], [-6.464, 5.152, 15.489], [-2.1, 2.907, 15.632], [2.086, 5.83, 15.631], [-4.378, 6.558, 15.964], [-0.01, 4.371, 15.984], [-2.2, 5.442, 16.023], [-6.564, 7.664, 16.026], [-2.194, 10.924, 16.221], [-4.395, 11.988, 16.314], [0.011, 9.865, 16.313], [2.176, 8.737, 16.378], [0.142, 1.923, 17.026], [-0.164, 6.817, 17.028], [-4.264, 4.122, 17.05], [-4.499, 8.989, 17.051], [-1.857, 8.892, 17.841], [-6.9, 4.214, 17.845], [2.528, 6.682, 17.936], [-2.545, 2.052, 17.939], [-5.779, 6.471, 18.322], [-1.405, 4.293, 18.338], [1.385, 4.445, 18.34], [-2.981, 6.636, 18.322], [3.611, 8.874, 18.904], [-0.776, 11.056, 18.899], [-3.613, 10.79, 18.898], [0.736, 8.602, 18.905], [0.352, 2.365, 19.451], [-4.006, 4.546, 19.453], [-4.754, 8.556, 19.453], [-0.37, 6.367, 19.451], [-6.676, 4.692, 20.323], [-2.308, 2.502, 20.357], [2.284, 6.234, 20.357], [-2.084, 8.416, 20.317], [-4.378, 12.018, 21.049], [-0.017, 9.832, 21.05], [2.173, 8.741, 21.052], [-2.197, 10.926, 21.049], [-0.012, 4.367, 21.047], [-4.383, 6.551, 21.039], [-6.567, 7.646, 21.044], [-2.197, 5.461, 21.043], [0.096, 7.33, 21.766], [-4.264, 9.513, 21.763], [-0.117, 1.402, 21.77], [-4.502, 3.594, 21.771], [-1.838, 3.453, 22.675], [-6.205, 5.627, 22.674], [1.812, 5.284, 22.675], [-2.555, 7.477, 22.654], [2.935, 7.531, 23.207], [-1.436, 9.722, 23.205], [1.414, 9.948, 23.207], [-2.952, 12.132, 23.204], [-0.778, 5.579, 23.706], [-5.139, 7.757, 23.69], [0.748, 3.156, 23.705], [-3.613, 5.356, 23.711], [0.353, 7.809, 24.228], [-4.019, 10.006, 24.223], [-0.375, 0.925, 24.23], [-4.728, 3.122, 24.245], [2.048, 5.779, 25.124], [-2.313, 7.96, 25.1], [-2.076, 2.966, 25.128], [-6.453, 5.118, 25.158]]}, "structure_relaxed_in_r2scan": {"lattice_angstrom": [[4.37, 8.74, 0.0], [-8.74, 4.37, 0.0], [0.024, -0.232, 42.07]], "species": ["Si", "Si", "W", "W", "Si", "Si", "W", "W", "W", "W", "W", "W", "Si", "Si", "Si", "Si", "W", "W", "W", "W", "W", "W", "W", "W", "Si", "Si", "Si", "Si", "Al", "Al", "Al", "Al", "Al", "Al", "Sb", "Sb", "Sb", "Sb", "Sb", "Al", "Al", "Al", "Al", "Al", "Sb", "Sb", "Sb", "Sb", "Sb", "Al", "Al", "Al", "Al", "Al", "Sb", "Sb", "Sb", "Sb", "Sb", "Al", "Al", "Al", "Al", "Al", "Sb", "Sb", "Sb", "Sb", "Sb", "Al", "Al", "Al", "Al", "Al", "Sb", "Sb", "Sb", "Sb", "Sb", "Al", "Al", "Al", "Al", "Al", "Sb", "Sb", "Sb", "Sb", "Sb", "Al", "Al", "Al", "Al", "Al", "Sb", "Sb", "Sb", "Sb", "Sb", "Al", "Al", "Al", "Al", "Al", "Sb", "Sb", "Sb", "Sb", "Sb", "Al", "Al", "Al", "Al", "Al", "Al", "Si", "Si", "Si", "Si", "W", "W", "W", "W", "Si", "Si", "Si", "Si", "W", "W", "W", "W", "W", "W", "W", "W", "Si", "Si", "Si", "Si", "W", "W", "W", "W", "W", "W", "W", "W", "Si", "Si", "Si", "Si", "W", "W", "W", "W", "Si", "Si", "Si", "Si", "W", "W", "W", "W", "W", "W", "W", "W", "Si", "Si", "Si", "Si", "W", "W", "W", "W", "W", "W", "W", "W", "Si", "Si", "Si", "Si", "W", "W", "W", "W"], "cartesian_positions_angstrom": [[-6.605, 7.872, -16.249], [-0.032, 4.603, -16.241], [-0.025, 10.071, -16.25], [-4.396, 12.259, -16.216], [-2.212, 5.701, -16.229], [-4.404, 6.78, -16.228], [2.15, 8.966, -16.248], [-2.21, 11.182, -16.236], [-4.527, 9.253, -15.556], [-0.152, 7.148, -15.467], [0.083, 2.049, -15.449], [-4.29, 4.306, -15.506], [-1.872, 9.151, -14.64], [-2.517, 2.24, -14.618], [2.445, 6.976, -14.603], [-6.897, 4.398, -14.46], [-5.873, 6.704, -14.11], [1.355, 4.768, -14.157], [-1.402, 4.464, -14.159], [-2.937, 6.887, -14.084], [-3.741, 11.021, -13.68], [-0.642, 11.208, -13.635], [0.736, 8.87, -13.601], [3.551, 9.05, -13.611], [-4.675, 8.705, -13.089], [0.184, 2.645, -12.98], [-0.23, 6.548, -12.978], [-4.347, 4.913, -13.025], [-1.975, 9.37, -12.191], [2.638, 6.483, -12.064], [-2.593, 2.276, -12.048], [-6.776, 3.427, -11.864], [-2.343, 6.28, -11.574], [-6.443, 6.826, -11.55], [2.182, 8.708, -10.435], [2.227, 4.621, -10.045], [-2.198, 4.115, -10.071], [-2.217, 8.375, -9.825], [-6.549, 4.801, -9.74], [0.109, 8.659, -8.598], [4.222, 8.831, -8.562], [0.014, 4.371, -8.54], [-4.432, 8.775, -8.417], [-4.288, 4.343, -8.42], [-4.363, 2.104, -6.98], [-4.361, 6.559, -6.91], [-4.377, 11.007, -6.968], [-0.026, 2.216, -6.946], [0.016, 6.539, -6.961], [2.185, 6.555, -5.408], [-2.185, 2.185, -5.408], [-2.185, 6.555, -5.408], [-2.185, 10.925, -5.408], [-6.555, 6.555, -5.408], [2.185, 8.74, -3.863], [-2.185, 4.37, -3.863], [-2.185, 8.74, -3.863], [-6.555, 4.37, -3.863], [2.185, 4.37, -3.863], [-4.37, 8.74, -2.318], [0.0, 0.0, -2.318], [0.0, 4.37, -2.318], [0.0, 8.74, -2.318], [-4.37, 4.37, -2.318], [-4.37, 10.925, -0.772], [0.0, 2.185, -0.772], [0.0, 6.555, -0.772], [-4.37, 2.185, -0.772], [-4.37, 6.555, -0.772], [-2.185, 6.555, 0.772], [-2.185, 10.925, 0.772], [-6.555, 6.555, 0.772], [2.185, 6.555, 0.772], [-2.185, 2.185, 0.772], [-2.185, 8.74, 2.318], [-6.555, 4.37, 2.318], [2.185, 4.37, 2.318], [2.185, 8.74, 2.318], [-2.185, 4.37, 2.318], [0.0, 4.37, 3.863], [0.0, 8.74, 3.863], [-4.37, 4.37, 3.863], [-4.37, 8.74, 3.863], [-4.37, 13.11, 3.863], [0.0, 6.555, 5.408], [-4.37, 2.185, 5.408], [-4.37, 6.555, 5.408], [-4.37, 10.925, 5.408], [0.0, 2.185, 5.408], [-6.536, 6.562, 6.973], [2.196, 6.56, 6.927], [-2.196, 2.18, 6.927], [-2.204, 6.547, 6.973], [-2.185, 10.925, 6.952], [2.184, 8.74, 8.451], [-6.54, 4.358, 8.514], [-2.204, 8.751, 8.514], [-2.251, 4.325, 8.498], [-6.493, 8.784, 8.499], [-0.002, 4.37, 9.911], [-0.017, 0.078, 9.995], [0.013, 8.661, 9.994], [-4.402, 4.294, 10.136], [-4.343, 8.814, 10.136], [0.13, 2.271, 11.516], [-0.136, 6.47, 11.515], [-4.374, 6.554, 11.605], [-4.477, 11.114, 11.677], [0.098, 10.734, 11.676], [-1.995, 2.387, 13.114], [1.986, 6.351, 13.117], [-6.506, 6.154, 13.152], [-2.242, 6.958, 13.151], [-1.314, 9.766, 13.827], [-3.072, 12.083, 13.829], [-4.564, 3.293, 14.738], [-4.192, 9.816, 14.742], [0.396, 7.804, 14.75], [-0.411, 0.933, 14.749], [-2.298, 7.958, 15.494], [-6.459, 5.152, 15.494], [-2.096, 2.904, 15.66], [2.08, 5.832, 15.662], [-4.378, 6.555, 16.019], [-0.009, 4.369, 15.967], [-2.196, 5.439, 16.016], [-6.561, 7.671, 16.016], [-2.193, 10.924, 16.177], [-4.424, 11.963, 16.296], [0.039, 9.889, 16.293], [2.177, 8.739, 16.441], [0.151, 1.896, 17.007], [-0.168, 6.842, 17.007], [-4.276, 4.12, 17.074], [-4.48, 8.992, 17.08], [-1.84, 8.913, 17.829], [-6.916, 4.195, 17.83], [2.558, 6.676, 17.948], [-2.575, 2.061, 17.948], [-5.808, 6.462, 18.354], [-1.404, 4.267, 18.334], [1.386, 4.47, 18.337], [-2.951, 6.647, 18.361], [3.626, 8.87, 18.904], [-0.768, 11.068, 18.91], [-3.618, 10.781, 18.911], [0.729, 8.607, 18.904], [0.349, 2.372, 19.45], [-4.004, 4.558, 19.468], [-4.756, 8.549, 19.472], [-0.371, 6.366, 19.453], [-6.678, 4.704, 20.305], [-2.293, 2.52, 20.353], [2.273, 6.225, 20.353], [-2.072, 8.41, 20.301], [-4.373, 12.014, 21.035], [-0.01, 9.837, 21.036], [2.178, 8.74, 21.022], [-2.192, 10.926, 21.044], [-0.008, 4.37, 21.066], [-4.381, 6.549, 21.049], [-6.568, 7.645, 21.052], [-2.194, 5.455, 21.057], [0.1, 7.343, 21.786], [-4.256, 9.516, 21.774], [-0.114, 1.397, 21.781], [-4.502, 3.594, 21.78], [-1.839, 3.447, 22.668], [-6.215, 5.619, 22.67], [1.825, 5.285, 22.668], [-2.547, 7.494, 22.646], [2.946, 7.545, 23.188], [-1.427, 9.738, 23.199], [1.419, 9.933, 23.191], [-2.954, 12.126, 23.195], [-0.779, 5.574, 23.688], [-5.146, 7.734, 23.669], [0.754, 3.161, 23.69], [-3.61, 5.376, 23.679], [0.339, 7.807, 24.232], [-4.032, 9.999, 24.231], [-0.362, 0.936, 24.238], [-4.707, 3.128, 24.236], [2.046, 5.779, 25.094], [-2.301, 7.959, 25.091], [-2.057, 2.976, 25.089], [-6.473, 5.125, 25.153]]}}], "notes_on_the_results": {"notes": ["the chemical potentials given are in the middle of the range that the two crystals allow; the search could add or remove atoms at those, as if from a reservoir, and the interface energy includes what that gained; had the two crystals been their only source, with pure elements left over, the same cells would give about 1.9 J/m², or less if those elements reacted in turn"]}, "run_times": ["structure search with the learned potential PET-MAD, 2 runs (181 to 187 atoms): 1,219 to 1,319 s each on 16 vCPUs (AMD EPYC).", "r²SCAN relaxation in our DFT code (187 atoms): 262 s on 16 vCPUs (AMD EPYC).", "r²SCAN single point in our DFT code (187 atoms): 479 s on 60 vCPUs (AMD EPYC)."]}